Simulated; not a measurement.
{"formula": "CdIn2Se4", "space_group": "I-4", "property": "refractive index and optical absorption", "method": {"name": "r²SCAN+rVV10 by independent particles, moved to HSE06's gap, without excitons, local fields, phonons or spin–orbit coupling", "program": "dft", "known_error": "In our tests on 54 crystals with direct gaps over 1.2 eV, it missed the refractive index measured below the gap by 3% on average, while Abbe numbers were about a quarter too high, and absorption near the edge was often only half the measured."}, "notes": ["The onsets share the error of HSE06's gap. In our tests on 150 semiconductors to which it gave 1 to 4 eV, HSE06 missed the measured gap by 0.3 eV on average, and was up to about 1 eV too narrow in ionic ones.", "The remaining notes are on the crystal's structure and ground state.", "The gap in r²SCAN+rVV10 is typically 20 to 30% too narrow, by our tests."], "caution": "Some of these results are doubtful; see the notes after them.", "values": {"refractive_index_at_long_wavelengths": 2.58, "electronic_permittivity": 6.67, "refractive_index_at_589_nm": 2.91, "refractive_index_at_589_nm_by_polarisation": {"across c": 2.91, "along c": 2.93}, "birefringence_at_long_wavelengths": 0.015, "birefringence_at_589_nm": 0.019, "abbe_number": null, "onset_of_direct_absorption_at_1_per_μm_eV": 1.89, "onset_above_band_gap_eV": 0.04, "onset_of_direct_absorption_at_10_per_μm_eV": 2.97, "direct_absorption_at_589_nm_per_μm": 3.6, "efficiency_of_an_ideal_solar_cell_0.5_μm_thick_by_direct_absorption_percent": 24.2}, "structure": {"cell": {"a": 5.881, "c": 11.56}, "sites": [["Cd", "2a", 0, 0, 0], ["In", "2b", 0, 0, 0.5], ["In", "2c", 0, 0.5, 0.25], ["Se", "8g", 0.2245, 0.2673, 0.6377]], "relaxed_in": "r²SCAN+rVV10", "starting_structure": "a calculated one from the Materials Project"}, "ground_state": {"method": "r²SCAN+rVV10", "program": "dft", "energy_above_hull_meV_per_atom": 0, "magnetic_order": "none"}, "notes_on_the_results": {"notes": ["Every transition is moved up by 0.45 eV, which makes the least direct gap 1.85 eV, as in HSE06. That is also its band gap.", "The transition across r²SCAN+rVV10's least direct gap, at Γ, is allowed: its Kane energy 2|p|²/m is 6.52 eV, as a mean over polarisations (9.8 across c and 0.00 along c). That is summed over the 2 transitions within about 0.03 eV of the lowest. Another strong transition lies only 0.12 eV higher, and isn't counted.", "Some polarisation reaches 1 per μm at 1.87 eV, and at 1.99 eV all of them do, a spread of 0.11 eV. By axis, it is first reached at 1.87 eV across c and 1.99 eV along c.", "Up to 9 eV, the mean ε₂, smoothed by 0.1 eV, has peaks of 7.0 at 3.7 eV and 11 at 5.9 eV.", "Light of 589 nm lies above the direct gap, so the index there is the real part of a complex one, which we haven't tested and which can change fast with the wavelength. The mean index rises by 0.0343 from 656 to 486 nm, for an Abbe number of 55.8, which doesn't count, since the crystal absorbs at or near those wavelengths.", "Sunlight (AM1.5G) offers 18.2 mA/cm² above the band gap of 1.85 eV, of which a film 500 nm thick on a mirror, with no reflection at its front, absorbs 16.9. With only the radiative loss of a perfect absorber with that gap, a film's efficiency would be 24.2%.", "Spin–orbit coupling, which is left out, narrows the least direct gap by 0.14 eV, and may move the onsets by as much."]}, "run_times": {"this_property": ["HSE06 single point with band energies (7 atoms, 75 k-points, bands at 2 k-points): 25 s on 16 vCPUs (AMD EPYC).", "r²SCAN+rVV10 single point with independent-particle optics (7 atoms, 75 k-points, 91 bands, k·p interpolation between the k-points): 30 s on 4 vCPUs (AMD EPYC).", "r²SCAN+rVV10 single point with independent-particle optics (7 atoms, 75 k-points, 1 k-point for the optics, 12 empty bands): 27 s on 4 vCPUs (AMD EPYC).", "Together these used 10 vCPU-minutes."]}}